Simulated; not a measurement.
{"formula": "Zr3Ni6Si2", "space_group": "Im-3m", "property": "magnetic ground state among collinear orders", "method": {"name": "r²SCAN", "program": "dft", "known_error": "On metals of V to Ni other than oxides and halides in our tests, it told rightly whether a magnet has a net moment or is an antiferromagnet in 82 of 96, made strong magnets' net moments 14% too large on average, and gave moments to 13 of 22 that have no magnetic order. Its competing phases and elements may have used any of our builds. Put on one zero, their energies agreed within 0.13 meV per atom in nine of ten, but about one magnetic run in fifty ended in another state."}, "notes": ["The moments are spins alone, and a site's is that within a sphere whose radius is about 0.4 of its atom's shortest bond.", "The polarisation is averaged over about 0.1 eV.", "Moments that are too large can reverse the polarisation's sign, as they do in iron.", "In our tests r²SCAN made most magnetic metals' net moments too large, a few by over half. A weak moment can be several times too large, and even a large one may not be real."], "caution": "Some of these results are doubtful; see the notes after them.", "values": {"magnetic_order": "ferromagnetic", "kind_of_order_is_decided_in_this_method": false, "net_moment_μB_per_formula_unit": 0.88, "magnetisation_T": 0.068, "site_moments_μB": {"Ni": 0.14}, "spin_polarisation_at_fermi_level_percent": 35, "list_of_orders": [{"order": "parallel spins", "energy_meV_per_magnetic_atom": 0}, {"order": "no moments", "energy_meV_per_magnetic_atom": 2.6}]}, "structure": {"cell": {"a": 8.435}, "sites": [["Zr", "12e", 0.2809, 0, 0], ["Ni", "24h", 0, 0.3357, 0.3357], ["Si", "8c", 0.25, 0.25, 0.25]], "relaxed_in": "r²SCAN", "starting_structure": "a calculated one from the Alexandria database"}, "ground_state": {"method": "r²SCAN", "program": "dft", "energy_above_hull_meV_per_atom": 10}, "notes_on_the_results": {"notes": ["By their coarse meshes of k-points, the list's energies can be several meV off.", "The magnetic order is undecided, since the lowest states are too close to rank with confidence. One of them has no moments, and the values are for another. DFT often gives a metal weak moments that the real one lacks, so this one's may not be real.", "This is the lowest state found from eight collinear starts. The list's distances and energies, per Ni, are from rougher runs with fewer k-points, on the structure relaxed from parallel spins. With the full k-points, and relaxed only where that promised a gain, the best other state lies 2.5 meV per Ni higher."]}}